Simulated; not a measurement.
{"formula": "CuTiS3", "space_group": "Pnma", "property": "Bader charges", "method": {"name": "r²SCAN, with Bader's analysis of the density", "program": "our DFT code", "known_error": "In our tests on over 100 crystals, our DFT code's and VASP's mean charges of an element differed by 0.01 e in the median, and by about 0.3 e at most, in perchlorates, where our DFT code's match a calculation with all the electrons."}, "notes": ["Sites are numbered by element in the order of the structure's list, and are given only where an element's atoms differ by 0.05 e or more.", "A Bader charge is not an oxidation state: in a salt it's usually smaller, and in an alloy it also counts how the atoms share the space.", "Our own script averages the atoms' charges, and gives any maximum of the density on a bond between two like atoms of a non-metal or metalloid to those atoms.", "Electrons between the atoms, as in an electride, count as an atom's unless the density has a maximum there."], "structure": {"cell": {"a": 9.51, "b": 3.446, "c": 11.69}, "sites": [["Cu", "4c", 0.2226, 0.25, 0.2103], ["Ti", "4c", 0.3967, 0.25, 0.8799], ["S", "4c", 0.2732, 0.25, 0.3998], ["S", "4c", 0.4159, 0.25, 0.0991], ["S", "4c", 0.4204, 0.25, 0.6792]], "relaxed_in": "r²SCAN", "starting_structure": "a calculated one from the Alexandria database"}, "values": {"mean_charges_e": {"Cu": 0.6, "Ti": 1.82, "S": -0.81}, "charges_of_unlike_sites_e": {"S1": -0.82, "S2": -0.94, "S3": -0.66}, "mean_basin_volumes_Å3": {"Cu": 12.4, "Ti": 8.8, "S": 24.8}}, "ground_state": {"method": "r²SCAN", "program": "our DFT code", "energy_above_hull_meV_per_atom": 73, "magnetic_order": "none"}, "run_times": {"this_property": ["Our DFT code, r²SCAN single point with Bader charges (20 atoms, 240 k-points): 21 s on 16 vCPUs (AMD EPYC)."]}}